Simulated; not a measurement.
{"formula": "Ca5Pd2In", "space_group": "I4/mcm", "property": "surface energy and work function", "of": {"face": "(1 0 1)", "termination": "half a plane of Ca, with Ca at 0.23 Å and Pd at 0.86 Å beneath it as cut"}, "method": {"name": "r²SCAN on a slab", "program": "dft", "known_error": "In our r²SCAN tests, work functions were 0.2 eV too low on average and up to 0.7 (37 faces of 16 crystals), and five elements' mean surface energies within 21% of measurement; compounds' are untested."}, "notes": ["The surface stress is rough: in our test on one face of a metal, it went from 0.8 to 1.9 N/m with the mesh and the thickness.", "The cut leaves half of one plane on each side, and a face that ends in a whole plane can have very different values.", "The cut breaks 12.3 Ca–Ca (3.54 to 3.79 Å), 9.2 Ca–Pd (3.06 to 3.13 Å), 7.7 Ca–In (3.37 to 3.62 Å) and 1.5 Pd–Pd (2.77 Å) bonds per nm², for the two new faces together.", "The slab is bare and stoichiometric. A learned potential (PET-OMat) chose its cut and starting positions, from which r²SCAN relaxed it. A reconstruction may have been missed, and no other thickness was tried."], "structure": {"cell": {"a": 7.904, "c": 14.469}, "sites": [["Ca", "4c", 0, 0, 0], ["Ca", "16l", 0.1694, 0.6694, 0.1363], ["Pd", "8h", 0.3762, 0.8762, 0], ["In", "4a", 0, 0, 0.25]], "relaxed_in": "r²SCAN", "starting_structure": "a calculated one from the Alexandria database", "slab": {"atoms": 64, "thickness_A": 13.9, "surface_cell": {"a": 9.14, "b": 14.44, "gamma": 99.2}}}, "values": {"surface_energy_J_per_m2": 0.76, "work_function_eV": 2.66, "tensile_surface_stress_averaged_over_directions_N_per_m": 0.4, "outer_atoms_move_out_from_slab_middle_A": {"Ca": -0.09}}, "ground_state": {"method": "r²SCAN", "program": "dft", "energy_above_hull_meV_per_atom": 0, "magnetic_order": "none"}, "notes_on_the_results": {"notes": ["Another cut of this face gives 0.76 J/m², as the mean of its two sides."]}, "run_times": {"this_property": ["The learned potential PET-OMat, first guess at the structure, which DFT may not use (16 atoms): 10 s on 4 vCPUs (AMD EPYC).", "The learned potential PET-OMat, screening and relaxations of candidate slabs, 3 runs (at most 112 atoms): from 71 s (1 face) to 3.7 min (13 faces) on 16 vCPUs (AMD EPYC), summing to 6.1 min.", "r²SCAN relaxation in a fixed cell, 7 runs (cell with vacuum): from 36 s (32 atoms, 16 k-points, 5 steps) to 1.7 min (64 atoms, 12 k-points, 4 steps) on 16 vCPUs, summing to 6.9 min.", "r²SCAN single point, 11 runs: from 32 s (32 atoms, 49 k-points, cell with vacuum) to 2.5 min (32 atoms, 240 k-points) on 16 vCPUs, summing to 13 min.", "Together these used 6.9 vCPU-hours.", "These runs were for 7 cuts of its faces together."]}}